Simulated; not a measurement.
{"formula": "AgGaSe2", "space_group": "I-42d", "property": "point defect", "of": {"defect": "Co on Ga's site"}, "method": {"name": "HSE06 supercell at one k-point, with the atoms held where r²SCAN left them after a search in PBEsol, and corrected for its size", "program": "VASP 6.6.1, with our DFT code for the band gap and the permittivities, and pydefect 0.10.1 for the correction", "known_error": "Twelve levels of V to Ni in five semiconductors, none an oxide or halide, lay 0.2 eV too near the valence band on average and up to 0.75."}, "notes": ["Where Co has a partly filled d or f shell, its levels are less sure, since its structures and spins are r²SCAN's, and a hybrid too can misplace such a shell.", "An electron that might trap itself beside it wasn't sought. Only the nearest neighbours are listed, so longer bonds may be left out.", "The remaining notes are on the crystal's structure and ground state.", "r²SCAN puts Cu's and Ag's filled d levels too high, so such a compound's gap is typically 0.6 to 1.1 eV too narrow, and can close."], "structure": {"cell": {"a": 6.016, "c": 10.995}, "sites": [["Ag", "4a", 0, 0, 0], ["Ga", "4b", 0, 0, 0.5], ["Se", "8d", 0.2823, 0.25, 0.125]], "relaxed_in": "r²SCAN", "starting_structure": "a measured one from the Crystallography Open Database"}, "values": {"host_band_gap_eV": 1.4, "stable_charges": [0, -1], "transition_levels": [{"charges": "0/-1", "above_valence_band_eV": 0.05, "below_conduction_band_eV": 1.35}]}, "ground_state": {"method": "r²SCAN", "program": "our DFT code", "energy_above_hull_meV_per_atom": 0, "magnetic_order": "none"}, "notes_on_the_results": {"notes": ["Charges from +2 to −2 were calculated, in a supercell of 48 atoms whose images lie 11.0 Å apart. There, at one mean-value k-point, away from Γ, VASP relaxed 23 defect structures with PBEsol, and then, with r²SCAN, the best at each charge that the defect held. A relaxation stops, often at its first step in the second functional, once it is predicted to gain under 4 meV more in the first or 8 meV in the second, and that gain is counted. One that runs out of steps may have up to 50 meV left. The size correction (after Kumagai and Oba) uses a static permittivity of 10.6.", "VASP then ran HSE06 on four of the defect's structures and on the perfect cell, with the atoms held. Those are the states that were stable in r²SCAN or might become so, and the hybrid hasn't tested any other charge. The valence-band top is the perfect cell's highest level, moved by r²SCAN's step from its k-point to the true top, and the gap of 1.4 eV is HSE06's by our DFT code.", "As the Fermi level rises through the gap, the defect's charge goes from 0 to −1. (0/−1) lies 0.05 eV above the valence-band top and 1.35 eV below the conduction-band bottom. No positive state was found to be stable in the gap (though the crossing (+1/0) lies only 0.14 eV inside the valence band).", "Counting from the valence-band top, the study from r²SCAN's energies, in the same gap, has (0/−1) at 0.51 eV.", "At a charge of 0, with four unpaired electrons and 72% of the atoms' spin on one Co, it has 4 Se at 2.36 Å, where Ga had 4 Se at 2.42 Å. At a charge of −1, with three unpaired electrons and 91% of the atoms' spin on one Co, it has 4 Se at 2.39 Å, where Ga had 4 Se at 2.42 Å."]}, "run_times": {"this_property": ["Our DFT code, r²SCAN single point (8 atoms, 75 k-points): 5 s on 4 vCPUs (Intel Xeon 6975P-C).", "Our DFT code, HSE06 single point with band energies (8 atoms, 75 k-points, bands at 2 k-points): 47 s on 16 vCPUs (AMD EPYC).", "Our DFT code, r²SCAN single point with band energies (8 atoms, 5×5×5 k-mesh, bands at 4 k-points): 12 s on 4 vCPUs (AMD EPYC).", "Our DFT code, r²SCAN DFPT Γ-point phonons, permittivity and Born charges with their ground state (8 atoms, 5×5×5 k-mesh, 5×5×5 k-mesh for the density and further k-points of its own for the field's response): 45 s on 16 vCPUs (AMD EPYC).", "pydefect, finite-size charge corrections, 30 runs: 2 to 3 s each on 4 vCPUs (AMD EPYC), summing to 67 s.", "Its runs, timed or not, include those on the perfect crystal, and the semilocal search for the defect's structures."]}}